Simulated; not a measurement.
{"formula": "BiInSn2Te5", "space_group": "Cmc2_1", "property": "electric field gradients and quadrupole couplings", "method": {"name": "r²SCAN+rVV10", "program": "dft", "known_error": "In our tests on 74 crystals, 83 quadrupole couplings of various elements lay typically 10% from the measured ones, and within 25% four times in five, though small ones can be far off."}, "notes": ["The gradients are for atoms at rest. Vzz is the tensor's principal value of largest size. A coupling is the size of eQVzz/h, for the isotope's tabulated quadrupole moment Q (Stone, IAEA, INDC(NDS)-0833, 2021, and for Bi arXiv:2503.19488). A site's number counts its element's sites in the structure's order. The gradients are calculated with harder PAW data than usual, which can change the gradients at elements other than Bi by about a tenth.", "Spin–orbit coupling is left out, which can move the gradients at and beside Bi, In, Sn and Te. In our tests it moved some heavy elements' by next to nothing, and Bi's in Bi₂Se₃ by over half.", "The remaining notes are on the crystal's structure and ground state.", "The ground state's band edges weren't searched for again with spin–orbit coupling, so its gap with that may be too wide. The ground state's two gaps alone don't show whether spin–orbit coupling has inverted the bands.", "Without spin–orbit coupling, the gap in r²SCAN+rVV10 of a compound of Pb, Bi or Po can be far wider than the real one, as it is in PbTe and Bi₂Te₃.", "With spin–orbit coupling a gap in r²SCAN+rVV10 is usually too narrow, unless the bands are inverted, so it needn't be nearer the real one than the gap without."], "caution": "Some of these results are doubtful; see the notes after them.", "values": {"sites": {"Bi": {"Vzz_1e21_V_per_m2": 3.09, "asymmetry": 0.55, "Vzz_axis": "at 69° to its shortest bond (to Te)", "isotope": "209Bi", "quadrupole_coupling_size_MHz": 31.5, "highest_NQR_line_MHz": 5.13}, "In": {"Vzz_1e21_V_per_m2": -4.54, "asymmetry": 0.7, "isotope": "115In", "quadrupole_coupling_size_MHz": 84.7, "highest_NQR_line_MHz": 13.5}, "Sn1": {"Vzz_1e21_V_per_m2": 16.3, "asymmetry": 0.33}, "Sn2": {"Vzz_1e21_V_per_m2": -8.83, "asymmetry": 0.38}, "Te1": {"Vzz_1e21_V_per_m2": -16.6, "asymmetry": 0.8}, "Te2": {"Vzz_1e21_V_per_m2": -7.9, "asymmetry": 0.38}, "Te3": {"Vzz_1e21_V_per_m2": 4.39, "asymmetry": 0.11}, "Te4": {"Vzz_1e21_V_per_m2": -2.94, "asymmetry": 0.04}, "Te5": {"Vzz_1e21_V_per_m2": 13.6, "asymmetry": 0.74}}}, "structure": {"cell": {"a": 4.348, "b": 19.713, "c": 14.19}, "sites": [["Bi", "4a", 0, 0.1991, 0], ["In", "4a", 0, 0.448, 0.3998], ["Sn", "4a", 0, 0.1222, 0.2945], ["Sn", "4a", 0, 0.1415, 0.6443], ["Te", "4a", 0, 0.034, 0.0211], ["Te", "4a", 0, 0.2936, 0.6613], ["Te", "4a", 0, 0.31, 0.3441], ["Te", "4a", 0, 0.3538, 0.9977], ["Te", "4a", 0, 0.4764, 0.7372]], "relaxed_in": "r²SCAN+rVV10", "starting_structure": "a calculated one from the Alexandria database"}, "ground_state": {"method": "r²SCAN+rVV10", "program": "dft", "energy_above_hull_meV_per_atom": 35, "magnetic_order": "none"}, "notes_on_the_results": {"notes": ["By Löwdin's projections, Bi's p orbital along the axis of Vzz holds 0.85 electrons, and the two across it 0.85 each on average. These counts move charge from anions to cations, so they compare only between sites with like neighbours, and to about 0.03 electron. In our tests an imbalance of under 0.2 electron followed the gradient poorly.", "Where the asymmetry is near 1, Vzz's sign and axis say little."]}, "run_times": {"this_property": ["r²SCAN+rVV10 single point with electric field gradients (18 atoms, 80 k-points, 800 eV cutoff): 66 s on 16 vCPUs (AMD EPYC).", "r²SCAN+rVV10 single point (18 atoms, 80 k-points): 44 s on 16 vCPUs (AMD EPYC).", "Together these used 29 vCPU-minutes."]}}